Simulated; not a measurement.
{"formula": "PbCuF4", "space_group": "I4/mcm", "property": "magnetic ground state among collinear orders", "method": {"name": "r²SCAN+U (U = 3 eV on Cu)", "program": "dft", "known_error": "It can choose the wrong order, or give one to a crystal that really has none, and on three antiferromagnets of divalent Cu in our tests, r²SCAN with a U made the strongest coupling 1.3 to 1.9 times the measured one. Its competing phases and elements may have used any of our builds. Put on one zero, their energies agreed within 0.13 meV per atom in nine of ten, but about one magnetic run in fifty ended in another state."}, "notes": ["The moments are spins alone, and a site's is that within a sphere whose radius is about 0.4 of its atom's shortest bond.", "The values with spin–orbit coupling rest on a further run, with no atom moved and the spins started along c. All the others leave it out.", "In our tests on five chlorides and bromides, the gap in r²SCAN with a U was up to 1.5 eV too narrow. We have tested no fluoride, whose gap may be several eV too narrow.", "Where Cu is beyond divalent, the gap and the moments can be false: r²SCAN with a U gave both to LaCuO₃, whose films are paramagnetic metals (Wang et al., arXiv:2504.07369, 2025)."], "caution": "Some of these results are doubtful; see the notes after them.", "structure": {"cell": {"a": 5.71, "c": 10.816}, "sites": [["Pb", "4a", 0, 0, 0.25], ["Cu", "4d", 0, 0.5, 0], ["F", "16l", 0.1692, 0.6692, 0.1215]], "relaxed_in": "r²SCAN+U (U = 3 eV on Cu)", "starting_structure": "a calculated one, made by putting other elements into a structure from the Materials Project or the Crystallography Open Database and relaxing it with the learned potential PET-OMat"}, "values": {"magnetic_order": "antiferromagnetic", "kind_of_order_is_decided_in_this_method": true, "net_moment_μB_per_formula_unit": 0.0, "site_moments_μB": {"Cu": [0.78, -0.78], "F": [0.05, -0.05]}, "with_spin_orbit": {"sizes_of_spin_moments_μB": {"Cu": 0.78}}, "without_it_on_the_same_k_points": {"sizes_of_spin_moments_μB": {"Cu": 0.78}}, "list_of_orders": [{"order": "the ground state's order (spins opposed in none of the Cu–Cu pairs at 4.04 Å and all at 5.41 Å)", "energy_meV_per_magnetic_atom": -0.9}, {"order": "spins opposed in half of the Cu–Cu pairs at 4.04 Å and none at 5.41 Å", "energy_meV_per_magnetic_atom": -0.9}, {"order": "spins opposed in half of the Cu–Cu pairs at 4.04 Å and all at 5.41 Å", "energy_meV_per_magnetic_atom": -0.8}, {"order": "spins opposed in all of the Cu–Cu pairs at 4.04 Å and none at 5.41 Å", "energy_meV_per_magnetic_atom": -0.7}, {"order": "parallel spins", "energy_meV_per_magnetic_atom": 0}]}, "ground_state": {"method": "r²SCAN+U", "program": "dft", "energy_above_hull_meV_per_atom": 7}, "notes_on_the_results": {"notes": ["By their coarse meshes of k-points, the list's energies can be several meV off.", "The lowest orders that were compared lie within 1 meV per magnetic atom of each other, so in this method the crystal would order only below about 10 K, if at all, unless other pairs of spins couple more strongly.", "Learned potentials relaxed some other structures of this formula and put them higher, and DFT didn't calculate them, so one may still be lower.", "Spins are parallel out to 4.04 Å, and opposed in all of the Cu–Cu pairs at 5.41 Å and in none at 5.71 Å. The spins form alternating (001) layers, 5.4 Å apart.", "This is the lowest state found from eight collinear starts. The list's distances and energies, per Cu, are from rougher runs with fewer k-points, on the structure relaxed from parallel spins. With the full k-points, and relaxed only where that promised a gain, this state lies 0.9 meV per Cu below parallel spins. Relaxing this order promised next to no gain, so its structure is the one to which the parallel start relaxed. The list leaves out further states, from −0.6 up.", "The electrons with a U may settle in several states, and this is the lowest that a search found in this cell."]}}